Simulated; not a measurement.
{"formula": "Sr2Pd4GeP3", "space_group": "P-4m2", "property": "orbital make-up of the electronic states", "method": {"name": "r²SCAN, with Löwdin's projections of the states", "program": "our DFT code", "known_error": "In our tests on 61 crystals, our DFT code and VASP agreed within 0.05 eV on a centre and 1 point on a share nine times in ten, but another choice of orbitals often changes a share by 10 to 60% of itself, and typically moves a centre by 0.1 eV, or by 0.3 for an early metal's d and 0.7 for a metal's p."}, "notes": ["Our DFT code projects the states on free atoms' orbitals, made orthogonal by Löwdin's method, and our own script averages over energy, so counts and shares are approximate.", "A shell's centre is the mean energy of the middle 80% of its filled states, over all its element's atoms, and its marks are the means around their 10% and 90% points. Its count includes its share of the bonds, so a formally empty shell has one too.", "Energies are from the Fermi level, and states are counted down to −12 eV, or −17 for Ge 4s, Ge 4p and P 3p. A shell may have gaps between its marks, so its centre is a mean and needn't be a level. Weight in a distant band can pull a mark far out, and the centre too.", "Densities of states are of both spins, and are converged to about 5%, except beside narrow peaks and in dips. Those at the Fermi level are averaged over about 0.1 eV, so beside a steep edge they take in its tail.", "The rest of the states lies in shells that aren't named, such as most elements' outer s, or in no orbital, as between the atoms. Most metals' empty p shells aren't projected on, so their neighbours' counts and shares take in part of that weight.", "The empty d shell of Sr is projected on for the shares, and not for the counts.", "The d shell of Sr is wide enough to take in part of the neighbours' states, so its weight at the Fermi level can be too high."], "values": {"filled_shells": {"Pd 4d": {"electrons_per_atom": 9.3, "centre_eV": -3.61, "lower_mark_eV": -5.4, "upper_mark_eV": -1.6}, "Ge 4s": {"electrons_per_atom": 1.6, "centre_eV": -8.39, "lower_mark_eV": -10.6, "upper_mark_eV": -1.6}, "Ge 4p": {"electrons_per_atom": 2.8, "centre_eV": -3.34, "lower_mark_eV": -6.9, "upper_mark_eV": -0.6}, "P 3p": {"electrons_per_atom": 3.9, "centre_eV": -3.7, "lower_mark_eV": -5.8, "upper_mark_eV": -0.6}}, "states_at_the_fermi_level_per_eV_per_atom": 0.54, "mean_states_per_eV_per_atom_in_ranges_from_the_fermi_level": {"−1.5 to 0 eV": 0.55, "−0.3 to 0 eV": 0.53, "0 to 0.3 eV": 0.47, "0 to 1.5 eV": 0.35}, "shares_at_the_fermi_level_percent": {"P 3p": 35, "Pd 4d": 32, "Sr 4d": 14, "Ge 4p": 7, "Ge 4s": 3, "the rest": 9}, "states_at_the_fermi_level_per_eV_per_atom_of_its_element": {"Sr 4d": 0.37, "Pd 4d": 0.44, "Ge 4s": 0.14, "Ge 4p": 0.36, "P 3p": 0.64}}, "structure": {"cell": {"a": 4.296, "c": 9.999}, "sites": [["Sr", "2g", 0, 0.5, 0.2484], ["Pd", "1a", 0, 0, 0], ["Pd", "1b", 0.5, 0.5, 0], ["Pd", "2g", 0, 0.5, 0.6293], ["Ge", "1c", 0.5, 0.5, 0.5], ["P", "1d", 0, 0, 0.5], ["P", "2g", 0, 0.5, 0.8718]], "relaxed_in": "r²SCAN", "starting_structure": "a calculated one from the Alexandria database"}, "ground_state": {"method": "r²SCAN", "program": "our DFT code", "energy_above_hull_meV_per_atom": 74, "magnetic_order": "none"}, "notes_on_the_results": {"notes": ["Within 1.5 eV of the Fermi level the density of states, per eV and atom and averaged over about 0.1 eV, is highest (0.72) at −0.80 eV. Within 1.5 eV of the Fermi level it is lowest (0.27) at the upper end of that range."]}, "run_times": {"this_property": ["Our DFT code, r²SCAN single point with density of states, 2 runs (10 atoms, 256 k-points, 1,575-point k-mesh for the density of states): 22 to 30 s each on 16 vCPUs (AMD EPYC).", "Of these, the runs added for the analysis of the shells (methods run: r²SCAN) used 8.0 vCPU-minutes.", "Of these, the runs added for the analysis of the Fermi level (methods run: r²SCAN) used 5.9 vCPU-minutes.", "A calculation may also rest on runs that weren't added for it."]}}